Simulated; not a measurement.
{"formula": "BaSb", "space_group": "P-6m2", "property": "Raman spectrum", "method": {"name": "harmonic modes at Γ, from force constants by displacements in r²SCAN+rVV10, and Born charges and Raman tensors by perturbation theory in r²SCAN, with Placzek's formula for a powder's areas at 532 nm and 300 K, off resonance", "program": "The DFT code, with our own scripts for the modes, their symmetries and their areas", "known_error": "In our tests on 40 insulators, half of 110 measured Raman lines were met within 1.4%, and nine in ten within 7%; the line of largest area was the one that is measured strongest in 8 of 10 crystals (whose spectra we took from memory), and no efficiency was set against a measured one."}, "notes": ["Strongest means of largest area. Widths aren't calculated, and a narrow line may stand taller.", "Only a few kinds of bond are examined in naming a mode's motion, so it may also stretch others.", "Stability away from Γ wasn't calculated.", "The values leave out spin–orbit coupling.", "The remaining notes are on the crystal's structure and ground state.", "With spin–orbit coupling a gap in r²SCAN+rVV10 is usually too narrow, so it needn't be nearer the real one than the gap without."], "caution": "Some of these results are doubtful; see the notes after them.", "values": {"lines_allowed_by_symmetry": 4, "strongest_line_cm-1": 117, "strongest_line_percent_of_area": 100, "strongest_line_efficiency_1e-9_per_cm_per_sr": 1000000, "total_efficiency_1e-9_per_cm_per_sr": 1000000, "lines": [{"frequency_cm-1": 82, "symmetry": "E″", "area_percent_of_strongest": "<1", "kinetic_energy_and_motion": "Sb 100%"}, {"frequency_cm-1": 85, "symmetry": "E′", "area_percent_of_strongest": "<1", "kinetic_energy_and_motion": "Ba 92%"}, {"frequency_cm-1": 117, "symmetry": "A1′", "area_percent_of_strongest": 100, "kinetic_energy_and_motion": "Sb 100%; stretches Sb–Sb"}, {"frequency_cm-1": 123, "symmetry": "E′", "area_percent_of_strongest": "<1", "kinetic_energy_and_motion": "Ba 55%, Sb 45%"}], "optical_modes_by_where_symmetry_allows_them": {"Raman": "A1′ + E″", "infrared": "2A2″", "Raman and infrared": "2E′"}, "mean_electronic_permittivity": 10.13}, "structure": {"cell": {"a": 5.434, "c": 6.685}, "sites": [["Ba", "1a", 0, 0, 0], ["Ba", "1d", "1/3", "2/3", 0.5], ["Sb", "2i", "2/3", "1/3", 0.2238]], "relaxed_in": "r²SCAN+rVV10", "starting_structure": "a calculated one from the Alexandria database"}, "ground_state": {"method": "r²SCAN+rVV10", "program": "dft", "energy_above_hull_meV_per_atom": 24, "magnetic_order": "none"}, "notes_on_the_results": {"notes": ["In the vibration at 117 cm⁻¹, with the largest move of an atom taken as 0.1 Å, the first-order changes of length include +0.20 Å for Sb–Sb (2.99 Å long) and −0.05 to +0.04 Å for Ba–Sb (3.48 to 3.64 Å long).", "For the three strongest lines, the sites with at least 15% of the kinetic energy are: Sb (100%) in the A1′ line at 117 cm⁻¹; Sb (100%) in the E″ line at 82 cm⁻¹; Ba2 (71%) and Ba1 (21%) in the E′ line at 85 cm⁻¹. An element's sites are numbered in the structure's order.", "With a least direct gap of only 1.10 eV in r²SCAN+rVV10, the Raman strengths are rough, and in our test a gap of 1.2 eV gave ZnO the wrong strongest line. They grow fast as a gap narrows, so any error in the gap shows in them, and a laser of 2.33 eV that is near the real gap, or above it, gives other strengths, by resonance.", "Polar modes are given at their transverse frequencies, with only the Raman area that is scattered within about 15 cm⁻¹ of those. Their longitudinal and oblique waves scatter at other frequencies, up to 145 cm⁻¹, and are left out of the lines, the total and the shares.", "The remaining notes are on the crystal's structure and ground state.", "Another structure of this formula, one from OQMD in space group P-62m, lies 22 meV per atom below the crystal.", "In r²SCAN+rVV10, a gap as narrow as this crystal's is often half the real one, or less."]}, "run_times": {"this_property": ["r²SCAN+rVV10 finite-difference Γ-point phonons with their ground state (4 atoms, 180 k-points): 13 s on 16 vCPUs (AMD EPYC).", "r²SCAN DFPT permittivity and Born charges with their ground state (4 atoms, 180 k-points, 2,700-point k-mesh for the density and further k-points of its own for the field's response): 5.7 min on 4 vCPUs (AMD EPYC).", "r²SCAN DFPT Raman tensors and χ⁽²⁾ with their ground state (4 atoms, 100 k-points, 4,046-point k-mesh for the density and further k-points of its own for the field's response): 11 min on 16 vCPUs (Intel Xeon).", "Together these used 3.3 vCPU-hours."]}}